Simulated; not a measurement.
{"subject": "Segregation of Hf to the coincidence interface of Mo(110) with N-terminated TiN(111)", "series": ["Guests at the coincidence interface of Mo(110) with N-terminated TiN(111), in which the guest changes", "Hf at the interfaces of Mo (bcc), in which the other material or the faces that meet changes"], "method": "Plane-wave PAW r²SCAN, at a cutoff of 510 eV, with no spin–orbit coupling, zero-point energy or entropy. The periodic cell has 174 sites and one guest for every 0.98 nm² of the interface, 7.7 Å from its images. Its size is fixed, and its second interface, whose atoms are held, is 12.5 Å away across the Mo. The learned potential PET-MAD proposed forms at the interface from 42 starts. r²SCAN relaxed 8 of those forms, mostly the likeliest to be lowest. The perfect crystal, in a cell of 128 sites, was searched likewise. The starts had the guest both on sites and in holes, and an atom that it replaces goes to the perfect crystal. A guest beside a vacancy wasn't tried, and a large one may lie lower there. Nor was it tried on the sites of the TiN or inside that, where it may lie lower. Relaxations ran to 0.015 eV/Å, looser than the program's default, on 4 k-points with a Gaussian smearing of 0.25 eV. Each energy is a single point on 27 k-points, at a smearing of 0.15 eV, with a search for lower electronic states, extrapolated to no smearing. In those the program solves a few k-points and interpolates to the rest, which isn't its default, and the search's trials take a coarser mesh. The other cells' meshes are about as dense. The other methods are such single points on r²SCAN's lowest structures, scaled to their own volume of Mo: PBEsol (480 eV, lengths × 0.9932) and RPBE (480 eV, lengths × 1.008). Neighbours are an element's atoms up to 1.25 times as far as its nearest. A segregation energy is a form's energy less that of the guest's lowest form in the perfect crystal, so a negative one means that the interface binds it. Whether the guest would dissolve or precipitate isn't tested.", "known_errors": "In our tests on 6 cases at interfaces, twice the area moved the lowest segregation energy by 0.04 eV on average (8% of the mean size, and at most 0.11 eV), and the change in the work of separation by 0.07 eV on average (8% of the mean size, and at most 0.18 eV). Harder searches on other potentials found a form over 0.05 eV lower, in the bulk or at the interface, in none of 20 random cases, and on the faces in 4 of 20. None of those tests had a compound wire or SiO2. ", "lab_check": "Too few measurements could be compared to pass or fail our segregation energies at interfaces. Against the only one, a loosely measured enthalpy at Al's interface with Al₂O₃, r²SCAN bound the guest too weakly, by 57% of the measured size.", "clean_interface": {"method": "r²SCAN", "surface_cells_of_wire_and_partner": [14, 13], "angle_between_their_shortest_lattice_vectors_deg": 0.8, "wire_strain_percent": 0, "partner_principal_strains_percent": [0.2, -2.7], "wire_thickness_A": 12.5, "partner_thickness_A": 8.9, "wire_atoms_in_a_full_layer": 14, "wire_atoms_added_at_the_interface": -1, "wires_outer_layers": [{"atoms": 13, "spacing_from_the_partners_first_layer_A": 1.27}], "pairs_across_the_interface": {"Mo-N": {"shortest_A": 2.07, "within_2.7_A": {"pairs_per_nm2": 39.7, "mean_A": 2.13}}, "Mo-Ti": {"shortest_A": 2.92, "within_3.77_A": {"pairs_per_nm2": 39.7, "mean_A": 3.05}}}, "work_of_separation_J_m2": 5.24, "parted_face": "The faces keep the interface's own arrangement or number of atoms, so they aren't both perfect.", "work_of_adhesion_against_a_perfect_face_J_m2": 4.75, "work_of_parting_one_layer_within_the_wire_J_m2": 5.84, "found_by": "learned potentials' searches over translations and the number of the wire's atoms, with the lowest forms relaxed in r²SCAN. The orientation and termination were chosen, and the interface was kept sharp."}, "in_the_perfect_crystal": [{"form": "in place of Mo", "r²SCAN": {"site_without_the_guest": {"neighbours": "14 Mo at a mean 2.91 Å", "Voronoi_volume_A3": 15.6}, "guest_to_neighbours_A": {"Mo": [2.78, 2.78, 2.78, 2.78, 2.78, 2.78, 2.78, 2.78, 3.16, 3.16, 3.16, 3.16, 3.16, 3.16]}, "guest_Voronoi_volume_A3": 16.3, "largest_move_of_the_host_A": 0.05, "guest_Bader_charge_e": 1.18}}], "at_the_interface": [{"form": "in place of Mo, 0.7 Å from the plane", "such_places_per_nm2": 1.02, "r²SCAN": {"site_without_the_guest": {"neighbours": "3 N at a mean 2.13 Å and 9 Mo at a mean 2.94 Å", "Voronoi_volume_A3": 13.4}, "guest_to_neighbours_A": {"N": [2.13, 2.17, 2.18], "Mo": [2.73, 2.92, 3.0, 3.01, 3.01, 3.01, 3.04, 3.04, 3.08]}, "guest_Voronoi_volume_A3": 14.1, "largest_move_of_the_host_A": 0.11, "guest_Bader_charge_e": 1.72, "segregation_energy_eV": -1.5}}, {"form": "in place of Mo, 0.6 Å from the plane", "such_places_per_nm2": 1.02, "r²SCAN": {"site_without_the_guest": {"neighbours": "3 N at a mean 2.12 Å and 9 Mo at a mean 2.95 Å", "Voronoi_volume_A3": 13.5}, "guest_to_neighbours_A": {"N": [2.13, 2.17, 2.18], "Mo": [2.73, 2.9, 2.92, 3.01, 3.04, 3.04, 3.05, 3.1, 3.11]}, "guest_Voronoi_volume_A3": 14.2, "largest_move_of_the_host_A": 0.13, "guest_Bader_charge_e": 1.72, "segregation_energy_eV": -1.48}}, {"form": "in place of Mo, 0.7 Å from the plane", "such_places_per_nm2": 1.02, "r²SCAN": {"site_without_the_guest": {"neighbours": "3 N at a mean 2.14 Å and 9 Mo at a mean 2.93 Å", "Voronoi_volume_A3": 13.4}, "guest_to_neighbours_A": {"N": [2.14, 2.17, 2.18], "Mo": [2.73, 2.94, 2.97, 2.97, 2.98, 3.02, 3.04, 3.05, 3.09, 3.36]}, "guest_Voronoi_volume_A3": 14.0, "largest_move_of_the_host_A": 0.1, "guest_Bader_charge_e": 1.71, "segregation_energy_eV": -1.47}}, {"form": "in place of Mo, 0.7 Å from the plane", "such_places_per_nm2": 1.02, "r²SCAN": {"site_without_the_guest": {"neighbours": "3 N at a mean 2.14 Å and 10 Mo at a mean 2.96 Å", "Voronoi_volume_A3": 13.3}, "guest_to_neighbours_A": {"N": [2.15, 2.16, 2.18], "Mo": [2.75, 2.88, 2.94, 2.96, 3.01, 3.01, 3.03, 3.06, 3.17, 3.29]}, "guest_Voronoi_volume_A3": 13.9, "largest_move_of_the_host_A": 0.09, "guest_Bader_charge_e": 1.7, "segregation_energy_eV": -1.41}}, {"form": "in place of Mo, 0.6 Å from the plane", "such_places_per_nm2": 1.02, "r²SCAN": {"site_without_the_guest": {"neighbours": "3 N at a mean 2.12 Å and 8 Mo at a mean 2.91 Å", "Voronoi_volume_A3": 13.6}, "guest_to_neighbours_A": {"N": [2.13, 2.15, 2.19], "Mo": [2.74, 2.86, 2.89, 2.98, 3.05, 3.06, 3.09, 3.09, 3.27]}, "guest_Voronoi_volume_A3": 14.3, "largest_move_of_the_host_A": 0.14, "guest_Bader_charge_e": 1.71, "segregation_energy_eV": -1.4}}, {"form": "in place of Mo, 0.7 Å from the plane", "such_places_per_nm2": 1.02, "r²SCAN": {"site_without_the_guest": {"neighbours": "3 N at a mean 2.13 Å and 10 Mo at a mean 2.96 Å", "Voronoi_volume_A3": 13.3}, "guest_to_neighbours_A": {"N": [2.16, 2.16, 2.17], "Mo": [2.78, 2.85, 2.92, 2.94, 2.99, 3.01, 3.06, 3.06, 3.21, 3.26]}, "guest_Voronoi_volume_A3": 13.9, "largest_move_of_the_host_A": 0.08, "guest_Bader_charge_e": 1.7, "segregation_energy_eV": -1.33}}, {"form": "in place of Mo, 0.6 Å from the plane (the tightest site)", "such_places_per_nm2": 1.02, "r²SCAN": {"site_without_the_guest": {"neighbours": "3 N at a mean 2.13 Å and 10 Mo at a mean 2.96 Å", "Voronoi_volume_A3": 13.3}, "guest_to_neighbours_A": {"N": [2.15, 2.16, 2.17], "Mo": [2.82, 2.83, 2.92, 2.94, 2.98, 3.03, 3.04, 3.06, 3.14, 3.34]}, "guest_Voronoi_volume_A3": 13.9, "largest_move_of_the_host_A": 0.07, "guest_Bader_charge_e": 1.7, "segregation_energy_eV": -1.28}}, {"form": "in place of Mo, 3.0 Å from the plane (the roomiest site)", "such_places_per_nm2": 1.02, "r²SCAN": {"site_without_the_guest": {"neighbours": "12 Mo at a mean 2.89 Å and 3 N at a mean 4.04 Å", "Voronoi_volume_A3": 16.3}, "guest_to_neighbours_A": {"Mo": [2.76, 2.77, 2.8, 2.8, 2.81, 2.81, 2.82, 2.92, 3.15, 3.19, 3.21, 3.23, 3.39, 3.4], "N": [3.69, 4.2, 4.2]}, "guest_Voronoi_volume_A3": 17.3, "largest_move_of_the_host_A": 0.1, "guest_Bader_charge_e": 1.19, "segregation_energy_eV": -0.07}}], "lowest_form": {"segregation_energy_eV": {"r²SCAN": -1.5, "PBEsol": -1.22, "RPBE": -1.29}, "agreement": "The methods agree on the sign. In r²SCAN, PBEsol and RPBE the interface binds the guest. They span 0.28 eV, or 19% of the largest."}, "cohesion": {"method": "The cell is parted between its two materials by 13 Å of vacuum, with a dipole correction, and relaxed. The change in the work of separation is the guest's energy on the faces less that in its lowest form at the interface (Rice and Wang's measure), so a positive one strengthens it and a negative one embrittles it. This is ideal brittle parting, with no plasticity, and it matters only as far as the guest gathers there. r²SCAN relaxed 8 of the potential's forms on the faces. Some places that would also draw an added Mo atom out of the perfect crystal aren't counted for an added guest. The two materials stay joined at the cell's second interface.", "lab_check": "This sort missed its lab check, of the sign of a guest's effect on adhesion. With the guest in the lowest form that counted on either face, r²SCAN (in some cases r²SCAN+rVV10) had the right sign in 12 of 13 cases where it lowers a measured adhesion, and in 6 of 11 where it raises one (3 of 11 before we found values on oxides' faces unsound, and stopped counting them). With the guest kept on the wire's face those were 9 of 13 and 9 of 11. Most of the measurements are loose, and a bare face can be far more reactive than a real one.", "doubts": ["Some of these results are doubtful; see the notes after them."], "with_the_guest_on_the_face_of_the_wire": {"form": "in place of Mo, in the outermost plane of the face of Mo", "r²SCAN": {"site_without_the_guest": {"neighbours": "9 Mo at a mean 2.87 Å"}, "guest_off_that_site_A": 0.31, "guest_to_neighbours_A": {"Mo": [2.83, 2.84, 2.88, 2.9, 2.94, 3.08, 3.11, 3.18, 3.31, 3.44]}, "largest_move_of_the_host_A": 0.14, "guest_Bader_charge_e": 1.06, "change_in_work_function_eV": -0.02, "segregation_energy_eV": -0.95}, "change_in_work_of_separation_eV_per_guest": {"r²SCAN": 0.55, "PBEsol": 0.26, "RPBE": 0.39}}, "with_the_guest_on_the_face_of_the_other_material": {"form": "added, 1.1 Å beyond the outermost plane of the face of TiN", "r²SCAN": {"guest_to_neighbours_A": {"N": [1.95, 1.95, 1.95]}, "largest_move_of_the_host_A": 0.31, "guest_Bader_charge_e": 2.17, "change_in_work_function_eV": -2.91}}, "notes_on_the_results": {"doubts": ["So its faces are metastable, and the value of a guest that disturbs them is unsure by up to about 1.4 eV."]}}, "structure": {"about": "The lowest form at the interface, relaxed in r²SCAN, in Å, from the guest outwards. The interface is normal to z.", "cell": [[7.276, 2.573, 0.0], [-1.819, 12.863, 0.0], [-0.276, -3.55, 21.373]], "atoms": "Hf 0.00 0.00 0.00; N 1.44 -0.88 1.30; N -0.17 1.74 1.29; N -1.51 -0.88 1.30; Mo -0.46 -1.31 -2.35; Mo 1.37 2.58 0.04; Ti 1.32 0.85 2.56; Mo -1.32 1.35 -2.33; Mo -3.01 -0.03 0.06; Mo 1.37 1.33 -2.32; Mo 3.01 -0.01 -0.01; Mo -1.46 -2.66 0.02; Mo 1.45 -2.67 0.01; Mo -1.73 2.54 0.05; Ti -0.09 -1.76 2.53; Ti -1.65 0.86 2.52; Mo 2.29 -1.25 -2.25; N 2.79 1.71 1.30; N -0.15 -0.03 3.72; N -0.03 -3.50 1.32; N -3.18 1.74 1.31; Mo -3.18 -1.25 -2.28; Ti 2.83 -1.75 2.54; Ti -0.28 3.40 2.54; Ti -3.01 -1.72 2.49; Mo 0.56 -3.82 -2.25; Mo 0.53 0.07 -4.51; Mo 0.59 3.99 -2.29; N 1.12 4.31 1.34; N 2.80 -0.04 3.73; N 1.23 2.56 3.74; N 2.88 -3.51 1.33; N -2.93 -3.50 1.33; N 1.39 -2.61 3.77; N -1.55 -2.61 3.75; N -3.09 -0.03 3.71; N -1.82 4.28 1.35; N -1.72 2.55 3.75; Mo -2.22 -3.83 -2.24; Mo -2.22 0.08 -4.52; Ti 2.67 3.44 2.55; Mo -2.12 3.98 -2.29; Mo -0.38 5.08 0.06; Mo -0.06 -5.23 0.03; Ti 1.33 -0.90 5.00; Ti 1.43 -4.33 2.60; Ti -0.21 1.69 4.98; Ti -1.50 -4.34 2.59; Mo -0.38 2.67 -4.54; Ti -1.60 -0.89 4.97; Mo -1.29 -2.51 -4.49; Mo 1.45 -2.52 -4.50; Ti -3.23 3.43 2.59; Mo 3.31 -3.80 -2.25; Mo 3.25 0.06 -4.50; Mo 3.29 3.96 -2.29; Mo 2.57 5.07 0.06; Mo 2.35 2.65 -4.51; Ti 2.74 1.68 4.97; Mo 2.84 -5.23 0.04; Mo -2.94 -5.22 0.04; Mo -3.32 5.07 0.05; Mo -3.10 2.67 -4.54; Ti -0.07 -3.47 5.04; Ti -3.16 1.67 4.98; N 1.28 0.84 6.17; N 1.41 -6.05 1.35; N -0.34 5.12 3.80; N -1.49 -6.07 1.34; N -0.04 -5.19 3.81; N -1.67 0.83 6.17; N -0.13 -1.74 6.21; Ti 1.11 5.98 2.61; Mo 4.18 -2.50 -4.49; Ti 1.17 4.24 5.00; Ti 2.86 -3.47 5.06; Mo -0.36 -5.08 -4.51; Ti -3.01 -3.47 5.01; Mo -0.38 -1.21 -6.69; Ti -1.78 4.24 5.03; Mo -1.23 -6.34 -2.27; N 2.61 5.13 3.78; Mo -0.30 6.54 -2.28; Mo -1.31 1.37 -6.72; Mo 1.43 1.37 -6.71; Mo -1.27 5.23 -4.51; N 2.89 -5.18 3.81; Mo 1.45 5.23 -4.52; N 2.81 -1.74 6.24; N -2.96 -5.19 3.79; N -0.28 3.39 6.23; N -3.06 -1.73 6.18; Mo 2.36 -1.22 -6.68; Mo 2.37 -5.07 -4.51; Mo 2.43 6.56 -2.30; Ti 0.00 -6.89 2.62; Ti -0.18 0.01 7.38; N 2.51 6.82 1.35; Mo -3.12 -1.21 -6.70; N 2.67 3.40 6.20; Mo 0.55 -3.79 -6.71; N -1.52 -4.32 6.29; N 1.40 -4.33 6.33; Mo 0.52 3.94 -6.75; N -3.23 3.39 6.28; Ti 2.75 0.02 7.37; Ti -2.93 -6.90 2.61; Ti 1.24 2.53 7.43; Ti 1.33 -2.57 7.43; Mo -4.00 5.22 -4.52; Ti -1.60 -2.55 7.40; Mo -2.19 -3.80 -6.70; Ti 1.44 -6.03 5.09; Ti -3.10 -0.02 7.40; Ti -1.72 2.52 7.44; Ti -1.48 -6.05 5.10; Mo -2.19 3.95 -6.76; Mo 3.29 -3.80 -6.72; Mo 3.24 3.95 -6.74; N -0.25 1.63 8.57; N 1.11 5.96 6.30; N -1.45 -7.74 3.81; N -1.61 -0.81 8.63; N 1.35 -0.74 8.73; Ti 2.56 6.82 5.06; Mo 0.54 0.10 -8.86; Ti -0.32 5.09 7.50; N 2.71 1.69 8.57; Ti -0.07 -5.18 7.60; Mo -2.20 0.08 -8.93; N -3.18 1.57 8.61; Mo -1.28 -2.51 -8.89; Mo 1.45 -2.51 -8.90; Mo -0.36 2.64 -8.98; N 0.00 -6.90 6.34; N -0.19 -3.28 8.78; Mo -0.35 6.51 -6.76; Ti 2.62 5.08 7.48; Mo 3.26 0.09 -8.90; Ti -3.01 -5.15 7.49; Ti 2.89 -5.17 7.54; Mo 2.36 2.63 -8.96; Mo 2.37 6.51 -6.76; N 1.11 4.08 8.73; N 2.68 -3.28 8.82; N -1.78 4.11 8.71; N -2.94 -6.90 6.33; N -3.05 -3.31 8.74; Mo -3.07 6.51 -6.73; Mo -3.08 2.63 -9.00; Mo 4.18 -2.51 -8.91; Mo 0.19 0.32 10.18; Mo -0.35 -5.05 -9.00; Mo 1.21 -2.28 10.15; Mo -1.61 -2.29 10.12; Mo 2.90 0.24 10.11; Mo -0.51 3.07 10.06; Mo -1.29 5.25 -9.04; Mo -2.48 0.34 10.24; Mo 1.45 5.23 -9.04; Mo 2.12 2.91 10.22; N -1.61 -5.95 8.93; N 1.58 -6.17 8.80; Ti -1.45 -7.73 7.56; Mo -3.22 3.04 10.04; Mo -4.01 5.25 -9.01; Mo -0.56 -4.66 10.37; Mo 2.06 -4.77 10.28; Mo -3.24 -4.87 10.19; Mo 0.54 7.83 -9.00; Mo 0.16 -7.17 10.07; N -2.82 -8.78 8.76; Mo 3.05 -7.24 10.08; Mo -2.56 -7.42 10.30"}, "run_times": ["relaxations with the learned potential PET-MAD, which propose the guest's sites, 3 runs (128 to 174 atoms): 219 to 290 s each on 16 vCPUs (AMD EPYC).", "r²SCAN relaxation, 14 runs (128 to 174 atoms): 151 to 1,557 s each on 8 vCPUs (AMD EPYC, AMD EPYC 9755, Intel Xeon).", "r²SCAN single point, with a search for lower electronic states, in the DFT code, 2 runs (128 to 174 atoms): 35 to 81 s each on one H200.", "r²SCAN single point, with a search for lower electronic states, in the DFT code, 10 runs (128 to 174 atoms): 798 to 3,252 s each on 16 vCPUs (AMD EPYC, AMD EPYC 9755, Intel Xeon, Intel Xeon 6975P-C, Intel Xeon Platinum 8259CL).", "PBEsol stresses of the perfect crystal, for its lattice, in the DFT code (1 atoms): 5 s on 16 vCPUs (AMD EPYC).", "PBEsol single point, with a search for lower electronic states, in the DFT code, 5 runs (128 to 175 atoms): 31 to 51 s each on one H100.", "PBEsol single point, with a search for lower electronic states, in the DFT code, 2 runs (128 to 174 atoms): 269 to 1,033 s each on 16 vCPUs (AMD EPYC, Intel Xeon).", "RPBE stresses of the perfect crystal, for its lattice, in the DFT code (1 atoms): 4 s on 16 vCPUs (AMD EPYC).", "RPBE single point, with a search for lower electronic states, in the DFT code, 5 runs (128 to 175 atoms): 26 to 51 s each on one H100.", "RPBE single point, with a search for lower electronic states, in the DFT code, 2 runs (128 to 174 atoms): 164 to 423 s each on 16 vCPUs (AMD EPYC).", "PBEsol single point, with a search for lower electronic states, in the DFT code, 2 runs (174 atoms): 30 to 34 s each on one H200.", "RPBE single point, with a search for lower electronic states, in the DFT code, 2 runs (174 atoms): 33 to 40 s each on one H200.", "r²SCAN relaxation (174 atoms): 18 s on one H200.", "r²SCAN relaxation, 4 runs (174 to 175 atoms): 541 to 1,257 s each on 16 vCPUs (Intel Xeon).", "r²SCAN relaxation, 8 runs (174 to 175 atoms): 22 to 39 s each on one H100.", "r²SCAN single point, with a search for lower electronic states, in the DFT code, 4 runs (174 to 175 atoms): 89 to 122 s each on one H100."]}